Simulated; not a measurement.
{"formula": "Ba2InZrTe5", "space_group": "Cmc2_1", "property": "orbital make-up of the electronic states", "method": {"name": "r²SCAN+rVV10, with Löwdin's projections of the states", "program": "our DFT code", "known_error": "In our tests on 61 crystals, our DFT code and VASP agreed within 0.05 eV on a centre and 1 point on a share nine times in ten, but another choice of orbitals often changes a share by 10 to 60% of itself, and typically moves a centre by 0.1 eV, or by 0.3 for an early metal's d and 0.7 for a metal's p."}, "notes": ["Our DFT code projects the states on free atoms' orbitals, made orthogonal by Löwdin's method, and our own script averages over energy, so counts and shares are approximate.", "A shell's centre is the mean energy of the middle 80% of its filled states, over all its element's atoms, and its marks are the means around their 10% and 90% points. Its count includes its share of the bonds, so a formally empty shell has one too.", "Energies are from the Fermi level, and states are counted down to −17 eV. A shell may have gaps between its marks, so its centre is a mean and needn't be a level. Weight in a distant band can pull a mark far out, and the centre too.", "Densities of states are of both spins, and are converged to about 5%, except beside narrow peaks and in dips. Those at the Fermi level are averaged over about 0.1 eV, so beside a steep edge they take in its tail.", "The rest of the states lies in shells that aren't named, such as most elements' outer s, or in no orbital, as between the atoms. Most metals' empty p shells aren't projected on, so their neighbours' counts and shares take in part of that weight.", "The empty d shell of Ba is projected on for the shares, and not for the counts.", "The d shell of Ba is wide enough to take in part of the neighbours' states, so its weight at the Fermi level can be too high.", "These states are calculated without spin–orbit coupling, which would split Ba 5p, In 5p and Te 5p.", "The remaining notes are on the crystal's structure and ground state.", "r²SCAN+rVV10 can give a metal moments that are too large, or that the real one lacks, and can choose the wrong order."], "structure": {"cell": {"a": 4.518, "b": 19.964, "c": 14.024}, "sites": [["Ba", "4a", 0, 0.1194, 0], ["Ba", "4a", 0, 0.1362, 0.3796], ["In", "4a", 0, 0.4454, 0.2505], ["Zr", "4a", 0, 0.2116, 0.6697], ["Te", "4a", 0, 0.0536, 0.6321], ["Te", "4a", 0, 0.2906, 0.035], ["Te", "4a", 0, 0.3087, 0.3171], ["Te", "4a", 0, 0.3539, 0.6857], ["Te", "4a", 0, 0.4938, 0.9245]], "relaxed_in": "r²SCAN+rVV10", "starting_structure": "a calculated one from the Alexandria database"}, "values": {"filled_shells": {"Ba 5p": {"electrons_per_atom": 6.0, "centre_eV": -14.31, "lower_mark_eV": -14.5, "upper_mark_eV": -13.7}, "In 5s": {"electrons_per_atom": 1.2, "centre_eV": -7.24, "lower_mark_eV": -12.4, "upper_mark_eV": -4.2}, "In 5p": {"electrons_per_atom": 1.8, "centre_eV": null, "lower_mark_eV": null, "upper_mark_eV": -2.7}, "Zr 4d": {"electrons_per_atom": 2.8, "centre_eV": -2.66, "lower_mark_eV": null, "upper_mark_eV": -0.1}, "Te 5s": {"electrons_per_atom": 1.8, "centre_eV": -11.6, "lower_mark_eV": -12.8, "upper_mark_eV": -9.8}, "Te 5p": {"electrons_per_atom": 4.8, "centre_eV": -3.15, "lower_mark_eV": -4.9, "upper_mark_eV": -1.9}}, "states_at_the_fermi_level_per_eV_per_atom": 0.21, "mean_states_per_eV_per_atom_in_ranges_from_the_fermi_level": {"−1.5 to 0 eV": 0.084, "−0.3 to 0 eV": 0.28, "0 to 0.3 eV": 0.13, "0 to 1.5 eV": 0.52}, "shares_at_the_fermi_level_percent": {"Zr 4d": 61, "Te 5p": 18, "In 5s": 8, "Ba 5d": 5, "In 5p": 2, "Te 5s": 1, "the rest": 5}, "states_at_the_fermi_level_per_eV_per_atom_of_its_element": {"Ba 5d": 0.048, "In 5s": 0.15, "In 5p": 0.034, "Zr 4d": 1.18, "Te 5s": 0.005, "Te 5p": 0.071}}, "ground_state": {"method": "r²SCAN+rVV10", "program": "our DFT code", "energy_above_hull_meV_per_atom": 62, "magnetic_order": "antiferromagnetic"}, "notes_on_the_results": {"notes": ["Part of In 5p lies far down, among the s bands, which pull its lower mark down to −12.1 eV, and can pull its centre too, which comes out at −5.94 eV, so neither is given as a value.", "Part of Zr 4d lies far down, among the s bands, which pull its lower mark down to −6.8 eV, so that isn't given as a value.", "Within 1.5 eV of the Fermi level the density of states, per eV and atom and averaged over about 0.1 eV, is highest (0.77) at +0.95 eV. Unaveraged, it is under 0.002, as in a gap or a very light band, from about −1.31 to −0.56 eV."]}, "run_times": {"this_property": ["Our DFT code, r²SCAN+rVV10 single point with density of states, 2 runs (36 atoms, 48 k-points, 280-point k-mesh for the density of states, spin-polarised): 50 to 51 min each on 16 vCPUs (AMD EPYC).", "Of these, the runs added for the analysis of the shells (methods run: r²SCAN+rVV10) used 13 vCPU-hours.", "Of these, the runs added for the analysis of the Fermi level (methods run: r²SCAN+rVV10) used 14 vCPU-hours.", "A calculation may also rest on runs that weren't added for it."]}}